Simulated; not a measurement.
{"formula": "C12H12CoN8O2", "space_group": "P2_1/c", "property": "refractive index and optical absorption", "method": {"name": "r²SCAN+rVV10 by independent particles, moved to HSE06's gap, without excitons, local fields, phonons or spin–orbit coupling", "program": "dft", "known_error": "We have no test on magnets, and in our tests on 54 other crystals with direct gaps over 1.2 eV, it missed the refractive index measured below the gap by 3% on average."}, "notes": ["The onsets share the error of HSE06's gap. In our tests on 44 magnetic insulators of 3d metals, HSE06 missed the measured gap, mostly an edge of absorption, by 0.7 eV on average, and was usually too wide.", "Coordinates of k are in the reciprocal axes of the conventional cell.", "The remaining notes are on the crystal's structure and ground state.", "r²SCAN makes azides too stable beside N₂. So an azide can seem stable though the real one would release energy by giving off N₂.", "Without a U, the gap in r²SCAN+rVV10 of a compound with moments on an open d shell can be several times too narrow.", "r²SCAN+rVV10 can choose the wrong magnetic order, or give one to a crystal that really has none."], "caution": "Some of these results are doubtful; see the notes after them.", "structure": {"cell": {"a": 10.765, "b": 6.532, "c": 9.721, "beta": 109.25}, "sites": [["Co", "2a", 0, 0, 0], ["C", "4e", 0.1989, 0.1504, 0.6211], ["C", "4e", 0.2581, 0.0548, 0.2538], ["C", "4e", 0.3076, 0.0472, 0.7128], ["C", "4e", 0.3658, 0.1483, 0.3527], ["C", "4e", 0.3944, 0.1488, 0.8316], ["C", "4e", 0.4845, 0.5485, 0.5655], ["O", "4e", 0.3871, 0.7016, 0.5166], ["N", "4e", 0.0167, 0.7351, 0.6554], ["N", "4e", 0.0627, 0.7227, 0.2781], ["N", "4e", 0.1103, 0.6759, 0.402], ["N", "4e", 0.1742, 0.1516, 0.1389], ["H", "4e", 0.1299, 0.0733, 0.5285], ["H", "4e", 0.24, 0.6054, 0.7664], ["H", "4e", 0.3256, 0.6089, 0.1867], ["H", "4e", 0.2987, 0.6438, 0.4772], ["H", "4e", 0.4263, 0.0593, 0.4433], ["H", "4e", 0.4531, 0.0758, 0.1226]], "relaxed_in": "r²SCAN+rVV10", "starting_structure": "a measured one from the Crystallography Open Database"}, "values": {"refractive_index_at_long_wavelengths": 1.82, "electronic_permittivity": 3.3, "refractive_index_at_589_nm": 1.86, "refractive_index_at_589_nm_by_polarisation": {"at 14° from a": 1.64, "along b": 1.81, "at 33° from c": 2.1}, "birefringence_at_long_wavelengths": 0.425, "birefringence_at_589_nm": 0.462, "abbe_number": 26, "onset_of_direct_absorption_at_1_per_μm_eV": 3.6, "onset_above_band_gap_eV": 0.07, "onset_of_direct_absorption_at_10_per_μm_eV": 4.27, "direct_absorption_at_589_nm_per_μm": 0, "efficiency_of_an_ideal_solar_cell_0.5_μm_thick_by_direct_absorption_percent": 0.7}, "ground_state": {"method": "r²SCAN+rVV10", "program": "dft", "energy_above_hull_meV_per_atom": 294, "magnetic_order": "antiferromagnetic"}, "notes_on_the_results": {"notes": ["Every transition is moved up by 2.13 eV, which makes the least direct gap 3.59 eV, as in HSE06. The band gap in HSE06 is 3.52 eV, and without phonons nothing is absorbed between the two.", "The transition across r²SCAN+rVV10's least direct gap, at the zone-boundary point k = (0.5, 0, 0), is forbidden or nearly so: its Kane energy 2|p|²/m is under 0.01 eV. The first transition at that point whose mean Kane energy is 1 eV or more lies 2.87 eV higher.", "Some polarisation reaches 1 per μm at 3.59 eV, and at 4.54 eV all of them do, a spread of 0.95 eV. The first polarisation lies at 3° from c and the last at 11° from a, 62° apart. In between, the strongest absorption falls back to 0.08 per μm, at 4.46 eV.", "Up to 11 eV, the mean ε₂, smoothed by 0.1 eV, has peaks of 0.61 at 4.3 eV, 1.5 at 4.9 eV and 5.7 at 7.4 eV.", "The shift exceeds the gap that it corrects, so the strength of the absorption near the edge is uncertain. Where that absorption is strong, the index is uncertain too, even at long wavelengths. In a magnet one shift for all transitions is crude, and those within an ion's own shell, which colour many such crystals, are missing.", "The remaining notes are on the crystal's structure and ground state.", "Its volume ends 6% smaller than in the measured structure from which it began."]}, "run_times": {"this_property": ["HSE06 single point with band energies (70 atoms, 12 k-points, bands at 8 k-points, spin-polarised): 1.7 min on 16 vCPUs (AMD EPYC).", "r²SCAN+rVV10 single point with independent-particle optics (70 atoms, 60 k-points, 30-point k-mesh for the optics, 301 bands, k·p interpolation between the k-points, spin-polarised): 3.1 min on 16 vCPUs (AMD EPYC).", "r²SCAN+rVV10 single point with independent-particle optics (70 atoms, 60 k-points, 1 k-point for the optics, 93 empty bands, spin-polarised): 4.5 min on 16 vCPUs (AMD EPYC).", "Together these used 2.5 vCPU-hours."]}}